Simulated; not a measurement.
{"formula": "LiAgPtCl6", "space_group": "P-31c", "property": "Bader charges", "method": {"name": "r²SCAN, with Bader's analysis of the density", "program": "our DFT code", "known_error": "In our tests on over 100 crystals, our DFT code's and VASP's mean charges of an element differed by 0.01 e in the median, and by about 0.3 e at most, in perchlorates, where our DFT code's match a calculation with all the electrons."}, "notes": ["A Bader charge is not an oxidation state: in a salt it's usually smaller, and in an alloy it also counts how the atoms share the space.", "Our own script averages the atoms' charges, and gives any maximum of the density on a bond between two like atoms of a non-metal or metalloid to those atoms.", "The values leave out spin–orbit coupling.", "The remaining notes are on the crystal's structure and ground state.", "r²SCAN puts Cu's and Ag's filled d levels too high, so such a compound's gap is typically 1 to 2 eV too narrow, and can close."], "values": {"mean_charges_e": {"Li": 0.91, "Ag": 0.71, "Pt": 1.07, "Cl": -0.45}, "mean_basin_volumes_Å3": {"Li": 3.5, "Ag": 19.1, "Pt": 14.5, "Cl": 26.8}}, "structure": {"cell": {"a": 6.262, "c": 11.66}, "sites": [["Li", "2c", "1/3", "2/3", 0.25], ["Ag", "2b", 0, 0, 0], ["Pt", "2d", "2/3", "1/3", 0.25], ["Cl", "12i", 0.0227, 0.3667, 0.6339]], "relaxed_in": "r²SCAN", "starting_structure": "a calculated one from the Alexandria database"}, "ground_state": {"method": "r²SCAN", "program": "our DFT code", "energy_above_hull_meV_per_atom": 17, "magnetic_order": "none"}, "run_times": {"this_property": ["Our DFT code, r²SCAN single point with Bader charges (18 atoms, 144 k-points): 32 s on 4 vCPUs (Intel Xeon)."]}}